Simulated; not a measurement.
{"subject": "A step of wet etching: the In–As bond of In(OH)₂(H₂O)–AsH₂, attacked in water by H₃O⁺ (hydrolysis), with 3 further water molecules", "context": "The cluster is a free molecule that stands for one site of InAs, with no lattice to hold it. A metal starts with at most four neighbours here, fewer than it has in many solids, and so may react far more easily than its film. Its levels include its uptake of water, which is taken to be fast, so they aren't like for like with a nonmetal's. It can take up only the case's own few waters, which it shares with any second metal, so it may still have too few. The etchant is met in acid baths. Clusters and etchants are crossed systematically, so this needn't be a workable etch, and one step's rate isn't a film's etch rate.", "cluster_smiles": "[OH][In:1]([OH])(<-[OH2])[AsH2:2]", "etchant_smiles": "[OH3+:3]", "numbered_atoms": "1 is the centre, 2 leaves it, and 3 or an atom like it attacks. Protons on N, O, S and halogens are free to move, so the names are of the starting forms.", "total_charge": 1, "method": {"search": "A learned potential (OrbMol-v2), with a correction for the solvent that we fitted to DFT, searched at random for the complexes, intermediates and saddles, with protons passing directly or by way of the other molecules. It kept only paths on which the named etchant breaks the named bond, though a water may bind the centre too, and which leave the cluster's other bonds whole. So an attack by another of the molecules, on another bond or on a capping group may be faster. Most of that search ran on a quicker network that we taught to copy the potential, which then refined the lowest. A second search tried more of the waters on each metal, and other ways of sharing them and their protons, at the minima and saddles of the likelier paths, and a third did so again at those that then seemed to decide the barrier. DFT converged those that seemed clearly lower, and ωB97M-V chose among them. B3LYP-D4 binds each of a metal's ligands about 10 kJ/mol more weakly than ωB97M-V. That, and its liking for H₃O⁺, were then allowed for in choosing those forms, the paths and the side wells. All structures are closed shells, so no path by way of radicals, or of the solid's own electrons and holes, was searched.", "structures_and_vibrations": "B3LYP-D4 in PySCF, in a C-PCM continuum of water with SMD's radii (but at least 2 Å for metals), then converged the lowest candidates, followed each saddle downhill to both its ends by relaxations in short steps, and gave the vibrations, by differences of its forces. Its basis is def2-SVP on H to F, and def2-TZVP on heavier atoms without the main groups' f functions, with diffuse functions on N, chalcogens and halogens. Every structure, vibration and energy here is from DFT or beyond. ", "energies": "Final energies are single points by PySCF, in the def2-TZVPD basis with density fitting, in SMD's continuum of water at 25 °C, with SMD18's radii for Br and I and at least 2 Å for each metal. Elements past Kr have def2's scalar-relativistic core potentials, and there is no other relativity, no spin–orbit coupling and no counterpoise correction. The second continuum is C-PCM, with 1.2 times the van der Waals radii (1.32 Å for H, and at least 2.4 Å for metals) and no surface tensions. The values in a vacuum are on the same structures. There most ions with two or more negative charges don't bind their last electrons, which only the basis holds in. CCSD(T) is a composite estimate of its basis limit in a vacuum, with ωB97M-V's solvation energy added: Hartree–Fock in quadruple zeta, MP2's correlation extrapolated from triple and quadruple zeta (both by PySCF), and Psi4's DLPNO-CCSD(T) less its local MP2 in triple zeta, with its normal cut-offs, but for a tight one on pairs and looser ones on triples. The bases are jun-cc-pV(n+d)Z for H, B to F and Al to Cl, cc-pwCVnZ for the d block, and aug-cc-pwCVnZ less its highest diffuse shell for the heavier p block, with core potentials from Cu on. The d block's outer cores and the heavier p block's d shells are correlated, and other cores are frozen. On 14 small reactions of ours, the local approximation was 0.014 eV (0.6% of their mean size) from canonical CCSD(T) on average, and at most 0.04 eV (3%), and bound every complex a little too weakly.", "charges_and_bond_orders": "Charges, Wiberg's bond orders (both in intrinsic atomic orbitals) and frontier levels are ωB97M-V's in SMD. Atoms are numbered by their lines in that point's own structure, and angles are in degrees.", "free_energies": "A free energy adds to each method's energy the zero-point and thermal terms of a rigid rotor and harmonic oscillator, with Grimme's free-rotor entropy for soft modes, at 1 mol/L. Each state is the lowest arrangement that was found for it, with no symmetry number or entropy of conformers, so values are for one bond. Changes of conformer and of hydrogen bonds, the moves of protons away from an intermediate's centre or within the reactants' and products' complexes, and a metal's uptake of water are all taken to be fast.", "barriers_and_rates": "The barrier is the largest rise in free energy along the path, from the separate reactants, their complex, or any intermediate that is reached before that rise's top. B3LYP-D4, with estimated thermal terms, judges which minima off the path are so reached. But where such a minimum seemed deep enough to raise the barrier, and its way in lay within about 30 kJ/mol of that top, ωB97M-V at 25 °C settles it for all methods. Every method's barrier is along the path that is lowest by ωB97M-V, which needn't be its own lowest. Rates are Eyring's, with no tunnelling or recrossing. The continuum is that of pure water at 25 °C at every temperature, which is a rough stand-in for a hot or concentrated bath, and its own entropy is counted in the energy. Bringing molecules together costs a gas's entropy here, so a barrier from the separate reactants probably grows too fast with temperature, by roughly 15 kJ/mol in 100 K, and these rates give no reliable activation energy."}, "known_errors": "These calculations missed their check against measurements, in every method. On 31 measured rates of molecules in water, ωB97M-V's barriers are 13 kJ/mol (17%) off on average, which is over a hundredfold in rate. It orders 49 of 53 clearly different pairs of molecules' rates rightly, but its differences are about as far off as the measured ones are large. Against 19 etch rates of Si, Ge and their compounds, each taken as one site's barrier, it's 27 kJ/mol (30%) off, and orders only 16 of 21 clear pairs rightly, so it doesn't predict selectivities. Its 22 activation energies are 30 kJ/mol (51%) too low on average. No molecule tested an oxidation, fluoride's attack on Si, or any bond of Si or Ge but Si–O, and nothing tested HfO₂, ZrO₂, a low-k film or any III–V compound but AlN. For metals, ωB97M-V's barriers are 15 kJ/mol (29%) too low on average for eight exchanges on dissolved Al and Ga. Against nine etch rates of metals' oxides they are 44 (54%) too low, and order only 8 of 14 clear pairs rightly. Water's own path also runs in such a bath, so a barrier above water's doesn't mean that this etchant slows the step. In our own tests, three new searches in place of the one, with an earlier and less thorough way of following them up, moved 102 barriers by 4 kJ/mol (6%) on average, 13 of them by over 10, and by at most 26. Converging and vibrating the structures again in a triple-zeta basis on every atom moved 21 smaller cases' barriers by 1.2 kJ/mol (1.4%) on average, and by at most 4. The forces leave out the grid's response. Adding it, on a finer grid, moved 34 structures' free energies by 0.3 kJ/mol on average (0.4% of a typical barrier), and by at most 3.", "separate_reactants": {"about": "The zero of every level is the cluster alone at 1 mol/L, and the etchant together with its waters at 1 mol/L, each in the continuum. Its metal has taken up no more water there, so the other levels include any that it then binds.", "cluster": {"centre": "In2", "centre's_charge": 1.33, "centre's_neighbours": [{"atoms": "In2–As5", "group": "AsH₂, which leaves", "length_ang": 2.59, "bond_order": 0.94, "charge": -0.16}, {"atoms": "In2–O1", "group": "OH", "length_ang": 2.078, "bond_order": 0.55, "charge": -1.02, "hydrogen_bonds_accepted": 0, "angle_from_the_leaving_atom": 128}, {"atoms": "In2–O3", "group": "OH₂", "length_ang": 2.346, "bond_order": 0.23, "charge": -0.73, "hydrogen_bonds_accepted": 0, "angle_from_the_leaving_atom": 106}, {"atoms": "In2–O4", "group": "OH", "length_ang": 2.08, "bond_order": 0.55, "charge": -1.02, "hydrogen_bonds_accepted": 0, "angle_from_the_leaving_atom": 128}], "highest_filled_eV": -8.872, "lowest_empty_eV": 0.272}, "etchant_with_its_waters": {"molecules": "H₃O⁺ + 3 H₂O", "highest_filled_eV": -12.24, "imaginary_modes_counted_as_real_per_cm": ["30i"]}}, "mechanism": "hydrolysis, in which the metal's uptake of water isn't counted as a step of its own", "lowest_path_found": [{"point": "the reactants' complex", "molecules": "AsInH₉O₄⁺ + 3 H₂O", "free_energy_at_25_C_kJ_per_mol": {"ωB97M-V": -40.6, "PBE0-D3(BJ)": -38.1, "r²SCAN-D4": -44.0, "LC-ωPBE-D3(BJ)": -31.6, "CCSD(T)": -34.2, "ωB97M-V in C-PCM": -52.4}, "energy_without_thermal_terms_by_ωB97M-V_kJ_per_mol": -126.5, "centre": "In2", "centre's_charge": 1.31, "centre's_neighbours": [{"atoms": "In2–As5", "group": "AsH₂, which leaves", "length_ang": 2.583, "bond_order": 0.99, "charge": -0.12}, {"atoms": "In2–O1", "group": "OH", "length_ang": 2.086, "bond_order": 0.52, "charge": -0.93, "hydrogen_bonds_accepted": 1, "angle_from_the_leaving_atom": 139}, {"atoms": "In2–O3", "group": "OH₂", "length_ang": 2.359, "bond_order": 0.24, "charge": -0.74, "hydrogen_bonds_accepted": 0, "angle_from_the_leaving_atom": 102}, {"atoms": "In2–O4", "group": "OH₂", "length_ang": 2.396, "bond_order": 0.23, "charge": -0.74, "hydrogen_bonds_accepted": 0, "angle_from_the_leaving_atom": 100}, {"atoms": "In2–O8", "group": "OH₂", "length_ang": 2.267, "bond_order": 0.3, "charge": -0.74, "hydrogen_bonds_accepted": 0, "angle_from_the_leaving_atom": 119}]}, {"point": "saddle 1", "what": "Between the two ends of its descents, H17 moves from O6 to As5, H18 moves from O9 to O6 and H23 moves from O3 to O9.", "unstable_mode_per_cm": "1090i", "that_mode_mostly_changes": ["O6–H17", "As5–H17"], "free_energy_at_25_C_kJ_per_mol": {"ωB97M-V": 60.1, "PBE0-D3(BJ)": 50.5, "r²SCAN-D4": 43.1, "LC-ωPBE-D3(BJ)": 48.3, "CCSD(T)": 72.3, "ωB97M-V in C-PCM": 58.0}, "energy_without_thermal_terms_by_ωB97M-V_kJ_per_mol": -7.5, "centre": "In2", "centre's_charge": 1.41, "centre's_neighbours": [{"atoms": "In2–As5", "group": "AsH₃, which leaves", "length_ang": 2.589, "bond_order": 0.77, "charge": 0.06}, {"atoms": "In2–O1", "group": "OH", "length_ang": 2.079, "bond_order": 0.54, "charge": -0.94, "hydrogen_bonds_accepted": 1, "angle_from_the_leaving_atom": 134}, {"atoms": "In2–O3", "group": "OH", "length_ang": 2.1, "bond_order": 0.5, "charge": -0.95, "hydrogen_bonds_accepted": 1, "angle_from_the_leaving_atom": 114}, {"atoms": "In2–O4", "group": "OH₂", "length_ang": 2.337, "bond_order": 0.26, "charge": -0.74, "hydrogen_bonds_accepted": 0, "angle_from_the_leaving_atom": 100}, {"atoms": "In2–O7", "group": "OH₂", "length_ang": 2.413, "bond_order": 0.21, "charge": -0.74, "hydrogen_bonds_accepted": 0, "angle_from_the_leaving_atom": 87}], "other_changing_bonds": [{"atoms": "As5–H17", "length_ang": 1.712, "bond_order": 0.6}, {"atoms": "O6–H17", "length_ang": 1.321, "bond_order": 0.32}]}, {"point": "intermediate 1", "what": "an intermediate with the bond whole, and no new group other than water on the metal", "molecules": "AsInH₁₁O₅⁺ + 2 H₂O", "free_energy_at_25_C_kJ_per_mol": {"ωB97M-V": -1.0, "PBE0-D3(BJ)": 10.1, "r²SCAN-D4": -5.0, "LC-ωPBE-D3(BJ)": -8.5, "CCSD(T)": 8.2, "ωB97M-V in C-PCM": -1.0}, "energy_without_thermal_terms_by_ωB97M-V_kJ_per_mol": -66.6, "centre": "In2", "centre's_charge": 1.48, "centre's_neighbours": [{"atoms": "In2–As5", "group": "AsH₃, which leaves", "length_ang": 2.737, "bond_order": 0.53, "charge": 0.3}, {"atoms": "In2–O1", "group": "OH₂", "length_ang": 2.334, "bond_order": 0.24, "charge": -0.72, "hydrogen_bonds_accepted": 0, "angle_from_the_leaving_atom": 179}, {"atoms": "In2–O3", "group": "OH₂", "length_ang": 2.314, "bond_order": 0.26, "charge": -0.74, "hydrogen_bonds_accepted": 0, "angle_from_the_leaving_atom": 94}, {"atoms": "In2–O4", "group": "OH₂", "length_ang": 2.308, "bond_order": 0.26, "charge": -0.74, "hydrogen_bonds_accepted": 0, "angle_from_the_leaving_atom": 92}, {"atoms": "In2–O7", "group": "OH", "length_ang": 2.098, "bond_order": 0.51, "charge": -0.94, "hydrogen_bonds_accepted": 1, "angle_from_the_leaving_atom": 98}, {"atoms": "In2–O8", "group": "OH", "length_ang": 2.099, "bond_order": 0.51, "charge": -0.94, "hydrogen_bonds_accepted": 1, "angle_from_the_leaving_atom": 98}]}, {"point": "saddle 2", "what": "Between the two ends of its descents, In2–As5 breaks.", "unstable_mode_per_cm": "42i", "that_mode_mostly_changes": ["In2–As5"], "free_energy_at_25_C_kJ_per_mol": {"ωB97M-V": 14.6, "PBE0-D3(BJ)": 38.7, "r²SCAN-D4": 17.4, "LC-ωPBE-D3(BJ)": 18.6, "CCSD(T)": 22.6, "ωB97M-V in C-PCM": 15.2}, "energy_without_thermal_terms_by_ωB97M-V_kJ_per_mol": -42.6, "centre": "In2", "centre's_charge": 1.51, "centre's_neighbours": [{"atoms": "In2–As5", "group": "AsH₃, which leaves", "length_ang": 3.279, "bond_order": 0.24, "charge": 0.2}, {"atoms": "In2–O3", "group": "OH", "length_ang": 2.062, "bond_order": 0.55, "charge": -0.93, "hydrogen_bonds_accepted": 1, "angle_from_the_leaving_atom": 90}, {"atoms": "In2–O4", "group": "OH₂", "length_ang": 2.402, "bond_order": 0.21, "charge": -0.72, "hydrogen_bonds_accepted": 0, "angle_from_the_leaving_atom": 72}, {"atoms": "In2–O6", "group": "OH₂", "length_ang": 2.405, "bond_order": 0.21, "charge": -0.72, "hydrogen_bonds_accepted": 0, "angle_from_the_leaving_atom": 72}, {"atoms": "In2–O7", "group": "OH₂", "length_ang": 2.348, "bond_order": 0.24, "charge": -0.74, "hydrogen_bonds_accepted": 0, "angle_from_the_leaving_atom": 145}, {"atoms": "In2–O8", "group": "OH", "length_ang": 2.044, "bond_order": 0.61, "charge": -0.98, "hydrogen_bonds_accepted": 0, "angle_from_the_leaving_atom": 83}, {"atoms": "In2–O9", "group": "OH₂", "length_ang": 2.351, "bond_order": 0.23, "charge": -0.72, "hydrogen_bonds_accepted": 0, "angle_from_the_leaving_atom": 142}]}, {"point": "the products' complex", "molecules": "InH₁₀O₆⁺ + AsH₃ + H₂O", "free_energy_at_25_C_kJ_per_mol": {"ωB97M-V": 1.5, "PBE0-D3(BJ)": 22.1, "r²SCAN-D4": 2.8, "LC-ωPBE-D3(BJ)": 2.0, "CCSD(T)": 6.5, "ωB97M-V in C-PCM": 0.6}, "energy_without_thermal_terms_by_ωB97M-V_kJ_per_mol": -59.1, "centre": "In2", "centre's_charge": 1.6, "centre's_neighbours": [{"atoms": "In2–As5", "group": "AsH₃, which leaves", "length_ang": 4.504, "bond_order": 0, "charge": 0.13}, {"atoms": "In2–O1", "group": "OH", "length_ang": 2.075, "bond_order": 0.53, "charge": -0.94, "hydrogen_bonds_accepted": 1}, {"atoms": "In2–O3", "group": "OH", "length_ang": 2.055, "bond_order": 0.59, "charge": -1.0, "hydrogen_bonds_accepted": 0}, {"atoms": "In2–O4", "group": "OH₂", "length_ang": 2.291, "bond_order": 0.26, "charge": -0.72, "hydrogen_bonds_accepted": 0}, {"atoms": "In2–O6", "group": "OH₂", "length_ang": 2.307, "bond_order": 0.25, "charge": -0.72, "hydrogen_bonds_accepted": 0}, {"atoms": "In2–O7", "group": "OH₂", "length_ang": 2.288, "bond_order": 0.27, "charge": -0.74, "hydrogen_bonds_accepted": 0}, {"atoms": "In2–O8", "group": "OH₂", "length_ang": 2.313, "bond_order": 0.25, "charge": -0.72, "hydrogen_bonds_accepted": 0}]}], "barrier": {"at_25_C_kJ_per_mol": {"ωB97M-V": 100.6, "PBE0-D3(BJ)": 88.7, "r²SCAN-D4": 87.1, "LC-ωPBE-D3(BJ)": 79.9, "CCSD(T)": 106.5, "ωB97M-V in C-PCM": 110.4}, "range_over_the_methods_kJ_per_mol": 30.5, "that_range_as_percent_of_ωB97M-V's_barrier": 30, "by_ωB97M-V_it_runs": "from the reactants' complex to saddle 1", "its_parts_by_ωB97M-V_kJ_per_mol": {"energy_in_a_vacuum": 158.2, "the_continuum": -39.3, "zero_point_energy": -19.2, "thermal_enthalpy": -1.0, "minus_T_times_entropy": 1.9}, "the_same_rise_by_the_structures'_B3LYP-D4_kJ_per_mol": 96.7}, "rates": [{"celsius": 25, "barrier_by_ωB97M-V_kJ_per_mol": 100.6, "log10_of_the_rate_per_second_with_1_mol_per_L_of_etchant": {"ωB97M-V": -4.8, "PBE0-D3(BJ)": -2.7, "r²SCAN-D4": -2.5, "LC-ωPBE-D3(BJ)": -1.2, "CCSD(T)": -5.9, "ωB97M-V in C-PCM": -6.5}}, {"celsius": 80, "barrier_by_ωB97M-V_kJ_per_mol": 101.1, "log10_of_the_rate_per_second_with_1_mol_per_L_of_etchant": {"ωB97M-V": -2.1, "PBE0-D3(BJ)": -0.3, "r²SCAN-D4": -0.1, "LC-ωPBE-D3(BJ)": 1.0, "CCSD(T)": -3.0, "ωB97M-V in C-PCM": -3.5}}, {"celsius": 160, "barrier_by_ωB97M-V_kJ_per_mol": 101.8, "log10_of_the_rate_per_second_with_1_mol_per_L_of_etchant": {"ωB97M-V": 0.7, "PBE0-D3(BJ)": 2.1, "r²SCAN-D4": 2.3, "LC-ωPBE-D3(BJ)": 3.2, "CCSD(T)": 0.0, "ωB97M-V in C-PCM": -0.5}}], "net_reaction": {"about": "That bond's reaction with the neutral reagent, between separate molecules in the continuum with no explicit water, each at 1 mol/L but for water, which is pure. Against eight measured equilibria, ωB97M-V's net reactions are 28 kJ/mol (109%) too favourable for the four in which HF replaces a borate's OH, and 6 (47%) off on average for the rest.", "smiles": "O + [OH][In]([OH])(<-[OH2])[AsH2] >> [AsH3] + [OH][In]([OH])([OH])<-[OH2]", "free_energy_at_25_C_kJ_per_mol": {"ωB97M-V": 39.3, "PBE0-D3(BJ)": 50.1, "r²SCAN-D4": 41.3, "LC-ωPBE-D3(BJ)": 35.0, "CCSD(T)": 39.5, "ωB97M-V in C-PCM": 41.1}, "energy_without_thermal_terms_by_ωB97M-V_kJ_per_mol": 62.0}, "starts_in_the_search": 10374, "series": ["In(OH)₂(H₂O) bound to an element of group V, in which what changes is the group that leaves", "M(OH)₂(H₂O)–AsH₂, in which what changes is the element M", "In(OH)₂(H₂O)–AsH₂ with each etchant"], "structures_ang": {"the separate cluster": ["O -0.539 2.284 -0.703", "In -0.107 0.570 0.389", "O -0.529 -0.839 -1.438", "O -1.982 0.349 1.265", "As 2.180 -0.184 1.342", "H 0.273 2.638 -1.095", "H -0.407 -1.780 -1.226", "H -1.444 -0.767 -1.762", "H -1.946 -0.334 1.951", "H 2.767 -0.292 -0.064", "H 1.734 -1.646 1.341"], "the reactants' complex": ["O -0.095 -1.385 1.438", "In 1.137 0.240 0.994", "O -0.597 1.470 2.016", "O 2.174 -1.249 -0.572", "As 3.239 1.394 1.952", "O -2.382 1.159 0.001", "O -1.995 -1.504 -0.359", "O 0.196 1.049 -0.903", "O -0.016 -1.322 -2.226", "H 0.424 -2.202 1.388", "H -1.380 1.460 1.410", "H 1.510 -1.431 -1.280", "H 2.929 -0.837 -1.020", "H 3.860 1.485 0.560", "H 2.585 2.768 1.825", "H 0.146 0.315 -1.566", "H -2.476 0.184 -0.150", "H -3.220 1.573 -0.252", "H -2.611 -2.229 -0.177", "H -1.298 -1.528 0.375", "H -0.357 2.405 2.122", "H -0.748 1.283 -0.725", "H -0.200 -1.555 -3.149", "H -0.826 -1.544 -1.703"], "saddle 1": ["O -1.919 -1.358 -1.360", "In -0.311 -0.435 -0.418", "O -0.066 1.550 -1.059", "O 1.066 -1.167 -2.159", "As 1.174 -1.057 1.609", "O 1.509 1.591 3.014", "O -1.862 0.540 1.152", "O -0.785 -2.703 -3.333", "O -0.141 2.702 1.291", "H -2.452 -1.845 -0.713", "H 0.727 1.627 -1.611", "H 1.820 -1.682 -1.830", "H 0.525 -1.793 -2.718", "H 0.499 -2.169 2.362", "H 2.397 -1.762 1.091", "H 2.417 1.921 2.898", "H 1.467 0.372 2.506", "H 0.932 2.108 2.367", "H -1.459 1.411 1.378", "H -2.720 0.747 0.746", "H -1.119 -2.379 -4.183", "H -1.352 -2.263 -2.633", "H -0.020 2.394 0.335", "H -0.328 3.652 1.266"], "intermediate 1": ["O -0.693 0.333 2.111", "In 0.011 -0.049 -0.081", "O 1.134 1.972 0.024", "O -1.174 -2.026 0.040", "As 0.807 -0.560 -2.649", "O 2.909 1.144 1.840", "O 1.620 -0.967 0.903", "O -1.767 0.971 -0.535", "O -3.574 -0.948 -0.422", "H -1.208 1.152 2.208", "H 1.854 1.869 0.708", "H -2.143 -1.802 -0.050", "H -1.073 -2.471 0.897", "H 1.601 0.508 -3.349", "H 1.694 -1.755 -2.866", "H 0.043 0.415 2.740", "H -0.270 -0.820 -3.665", "H 2.548 0.258 1.533", "H 2.128 -1.488 0.264", "H 3.842 1.153 1.580", "H 0.565 2.697 0.329", "H -1.702 1.348 -1.425", "H -4.152 -0.809 0.343", "H -2.999 -0.125 -0.480"], "saddle 2": ["O -1.451 -0.214 3.080", "In -0.298 -0.018 -0.381", "O 0.418 -0.948 1.315", "O 0.148 2.009 0.829", "As 2.731 0.987 -1.133", "O 0.789 -1.755 -1.639", "O -2.318 0.569 0.662", "O -0.793 1.015 -2.074", "O -1.891 -1.662 -0.916", "H -0.709 -0.604 2.535", "H 0.513 -1.898 1.148", "H -0.167 1.955 1.747", "H 1.100 2.192 0.897", "H 2.984 1.474 -2.549", "H 3.557 2.074 -0.465", "H 3.848 -0.044 -1.144", "H 0.653 -1.634 -2.593", "H 1.754 -1.749 -1.520", "H -1.899 -0.968 3.492", "H -2.505 1.520 0.618", "H -2.186 0.357 1.626", "H -0.002 1.483 -2.381", "H -2.686 -1.564 -0.367", "H -1.589 -2.576 -0.786"], "the products' complex": ["O -1.045 -1.013 0.375", "In 0.749 -0.166 0.984", "O 2.519 0.540 1.753", "O -0.234 1.902 1.049", "As -2.272 1.877 -1.658", "O 0.115 -0.472 3.181", "O 1.384 0.158 -1.191", "O 1.559 -2.331 0.914", "O -0.582 -1.307 -2.235", "H -1.760 -0.368 0.484", "H 3.074 0.867 1.029", "H 0.410 2.631 1.015", "H -0.834 2.038 0.279", "H -1.657 1.547 -3.010", "H -3.302 0.760 -1.725", "H -3.214 2.935 -2.215", "H -0.419 -1.270 3.331", "H 0.857 -0.531 3.807", "H 2.274 -0.173 -1.391", "H 0.749 -0.368 -1.758", "H 2.526 -2.382 0.821", "H 1.200 -2.867 0.186", "H -0.900 -1.253 -1.286", "H -1.198 -0.754 -2.739"]}, "run_times": ["search by a learned potential (OrbMol-v2) plus a model of solvation (24 atoms): 437 s on 32 vCPUs (AMD EPYC).", "convergence of saddles, with the descents to their ends, by B3LYP-D4 in C-PCM water, in PySCF, 4 runs (24 atoms): 635 to 882 s each on 8 vCPUs (AMD EPYC, Intel Xeon).", "relaxation of the lowest candidates by B3LYP-D4 in C-PCM water, in PySCF, 6 runs (24 atoms): 134 to 694 s each on 8 vCPUs (AMD EPYC, Intel Xeon).", "search by a learned potential (OrbMol-v2) plus a model of solvation, 5 runs (11 to 24 atoms): 110 to 1,014 s each on 16 vCPUs (AMD EPYC, Intel Xeon).", "vibrations by B3LYP-D4 in C-PCM water, in PySCF, 8 runs (24 atoms): 576 to 1,075 s each on 16 vCPUs (AMD EPYC).", "def2-TZVPD single points in PySCF, in four functionals in SMD water, and in ωB97M-V also in C-PCM and a vacuum, 15 runs (3 to 24 atoms): 18 to 973 s each on 4 vCPUs (AMD EPYC, Intel Xeon).", "relaxation of the lowest candidates by B3LYP-D4 in C-PCM water, in PySCF, 5 runs (3 to 13 atoms): 17 to 184 s each on 4 vCPUs (AMD EPYC, Intel Xeon).", "vibrations by B3LYP-D4 in C-PCM water, in PySCF, 5 runs (3 to 13 atoms): 7 to 252 s each on 4 vCPUs (AMD EPYC, Intel Xeon).", "search by a learned potential (OrbMol-v2) plus a model of solvation, 3 runs (3 to 10 atoms): 10 to 211 s each on 4 vCPUs (AMD EPYC)."]}